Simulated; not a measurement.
{"formula": "Ca2BiScO6", "space_group": "P2_1/c", "property": "shifts of the vibrations at Γ with pressure", "method": {"name": "harmonic modes at Γ, from force constants by perturbation theory in r²SCAN, in cells with 2% less and more volume, with the shape and atoms relaxed", "program": "The DFT code, with our own scripts for the modes and their slopes", "known_error": "In our tests on 14 insulators without moments, half of 62 measured slopes, all under 10 cm⁻¹ per GPa, were met within 0.4, and nine in ten within 1.1."}, "notes": ["A Grüneisen parameter is −d ln ν/d ln V, and a slope is that times the frequency over the bulk modulus, both at zero pressure and 0 K.", "In our tests, two codes' Grüneisen parameters differed by up to 0.15 for lines above 170 cm⁻¹, and mostly by up to 0.4 for those from 90 to 150, and none under 90 was compared. For a line near 90 cm⁻¹ that pressure softens fast, they were −5.9 and −4.4.", "Polar modes are taken at their transverse frequencies.", "The cell's angles change too, so the axes' changes needn't add up to the volume's.", "The vibrations are calculated without spin–orbit coupling, which can shift them with such heavy atoms.", "The remaining notes are on the crystal's structure and ground state.", "The gap in r²SCAN is typically 20 to 30% too narrow, by our tests."], "structure": {"cell": {"a": 5.57, "b": 5.769, "c": 9.739, "beta": 124.76}, "sites": [["Ca", "4e", 0.2655, 0.0553, 0.7502], ["Bi", "2a", 0, 0, 0], ["Sc", "2d", 0.5, 0, 0.5], ["O", "4e", 0.1396, 0.0437, 0.2495], ["O", "4e", 0.2542, 0.7001, 0.0583], ["O", "4e", 0.3605, 0.2, 0.0573]], "relaxed_in": "r²SCAN", "starting_structure": "a calculated one from the Alexandria database"}, "values": {"highest_mode_slope_cm-1_per_GPa": 5.5, "highest_mode_gruneisen_parameter": 1.18, "least_gruneisen_parameter_of_modes_from_50_cm-1": 0.5, "modes": [{"frequency_cm-1": 86, "symmetry": "Au", "allowed_in": "infrared", "gruneisen_parameter": 0.5, "slope_cm-1_per_GPa": 0.3, "kinetic_energy_and_motion": "Bi 59%, O 25%"}, {"frequency_cm-1": 89, "symmetry": "Bu", "allowed_in": "infrared", "gruneisen_parameter": 2.3, "slope_cm-1_per_GPa": 1.4, "kinetic_energy_and_motion": "Bi 53%, O 33%"}, {"frequency_cm-1": 131, "symmetry": "Au", "allowed_in": "infrared", "gruneisen_parameter": 0.5, "slope_cm-1_per_GPa": 0.4, "kinetic_energy_and_motion": "Bi 83%"}, {"frequency_cm-1": 140, "symmetry": "Bu", "allowed_in": "infrared", "gruneisen_parameter": 2.2, "slope_cm-1_per_GPa": 2.1, "kinetic_energy_and_motion": "Ca 42%, O 31%, Bi 27%"}, {"frequency_cm-1": 141, "symmetry": "Au", "allowed_in": "infrared", "gruneisen_parameter": 1.2, "slope_cm-1_per_GPa": 1.1, "kinetic_energy_and_motion": "Ca 53%, O 21%"}, {"frequency_cm-1": 146, "symmetry": "Ag", "allowed_in": "Raman", "gruneisen_parameter": 3.1, "slope_cm-1_per_GPa": 3.1, "kinetic_energy_and_motion": "O 69%, Ca 31%"}, {"frequency_cm-1": 156, "symmetry": "Ag", "allowed_in": "Raman", "gruneisen_parameter": 3.2, "slope_cm-1_per_GPa": 3.4, "kinetic_energy_and_motion": "Ca 68%, O 32%"}, {"frequency_cm-1": 160, "symmetry": "Bu", "allowed_in": "infrared", "gruneisen_parameter": 1.7, "slope_cm-1_per_GPa": 1.9, "kinetic_energy_and_motion": "Ca 54%, Sc 28%"}, {"frequency_cm-1": 161, "symmetry": "Bg", "allowed_in": "Raman", "gruneisen_parameter": 1.8, "slope_cm-1_per_GPa": 2.0, "kinetic_energy_and_motion": "O 80%, Ca 20%"}, {"frequency_cm-1": 169, "symmetry": "Au", "allowed_in": "infrared", "gruneisen_parameter": 2.0, "slope_cm-1_per_GPa": 2.4, "kinetic_energy_and_motion": "Ca 70%"}, {"frequency_cm-1": 181, "symmetry": "Ag", "allowed_in": "Raman", "gruneisen_parameter": 1.43, "slope_cm-1_per_GPa": 1.8, "kinetic_energy_and_motion": "Ca 89%"}, {"frequency_cm-1": 183, "symmetry": "Bg", "allowed_in": "Raman", "gruneisen_parameter": 1.44, "slope_cm-1_per_GPa": 1.8, "kinetic_energy_and_motion": "Ca 90%"}, {"frequency_cm-1": 185, "symmetry": "Bu", "allowed_in": "infrared", "gruneisen_parameter": 1.9, "slope_cm-1_per_GPa": 2.4, "kinetic_energy_and_motion": "Ca 49%, O 34%"}, {"frequency_cm-1": 199, "symmetry": "Au", "allowed_in": "infrared", "gruneisen_parameter": 0.97, "slope_cm-1_per_GPa": 1.3, "kinetic_energy_and_motion": "O 71%, Ca 16%"}, {"frequency_cm-1": 208, "symmetry": "Au", "allowed_in": "infrared", "gruneisen_parameter": 1.56, "slope_cm-1_per_GPa": 2.2, "kinetic_energy_and_motion": "Ca 50%, Bi 18%, O 16%"}, {"frequency_cm-1": 212, "symmetry": "Bg", "allowed_in": "Raman", "gruneisen_parameter": 1.87, "slope_cm-1_per_GPa": 2.7, "kinetic_energy_and_motion": "Ca 59%, O 41%"}, {"frequency_cm-1": 219, "symmetry": "Au", "allowed_in": "infrared", "gruneisen_parameter": 1.44, "slope_cm-1_per_GPa": 2.2, "kinetic_energy_and_motion": "O 39%, Sc 38%"}, {"frequency_cm-1": 221, "symmetry": "Bg", "allowed_in": "Raman", "gruneisen_parameter": 1.59, "slope_cm-1_per_GPa": 2.4, "kinetic_energy_and_motion": "O 50%, Ca 50%"}, {"frequency_cm-1": 229, "symmetry": "Bu", "allowed_in": "infrared", "gruneisen_parameter": 0.8, "slope_cm-1_per_GPa": 1.2, "kinetic_energy_and_motion": "O 51%, Bi 26%, Sc 16%"}, {"frequency_cm-1": 232, "symmetry": "Bu", "allowed_in": "infrared", "gruneisen_parameter": 0.57, "slope_cm-1_per_GPa": 0.9, "kinetic_energy_and_motion": "O 35%, Bi 33%, Sc 17%"}, {"frequency_cm-1": 252, "symmetry": "Bg", "allowed_in": "Raman", "gruneisen_parameter": 1.83, "slope_cm-1_per_GPa": 3.2, "kinetic_energy_and_motion": "O 51%, Ca 49%"}, {"frequency_cm-1": 256, "symmetry": "Au", "allowed_in": "infrared", "gruneisen_parameter": 1.05, "slope_cm-1_per_GPa": 1.8, "kinetic_energy_and_motion": "O 82%"}, {"frequency_cm-1": 258, "symmetry": "Ag", "allowed_in": "Raman", "gruneisen_parameter": 1.84, "slope_cm-1_per_GPa": 3.3, "kinetic_energy_and_motion": "Ca 74%, O 26%"}, {"frequency_cm-1": 269, "symmetry": "Ag", "allowed_in": "Raman", "gruneisen_parameter": 1.31, "slope_cm-1_per_GPa": 2.4, "kinetic_energy_and_motion": "O 90%"}, {"frequency_cm-1": 279, "symmetry": "Bu", "allowed_in": "infrared", "gruneisen_parameter": 1.89, "slope_cm-1_per_GPa": 3.6, "kinetic_energy_and_motion": "Sc 57%, Ca 21%"}, {"frequency_cm-1": 285, "symmetry": "Au", "allowed_in": "infrared", "gruneisen_parameter": 1.54, "slope_cm-1_per_GPa": 3.0, "kinetic_energy_and_motion": "O 45%, Sc 29%, Bi 15%"}, {"frequency_cm-1": 291, "symmetry": "Bu", "allowed_in": "infrared", "gruneisen_parameter": 1.42, "slope_cm-1_per_GPa": 2.8, "kinetic_energy_and_motion": "Sc 39%, O 35%, Ca 19%"}, {"frequency_cm-1": 292, "symmetry": "Ag", "allowed_in": "Raman", "gruneisen_parameter": 0.82, "slope_cm-1_per_GPa": 1.6, "kinetic_energy_and_motion": "O 80%, Ca 20%"}, {"frequency_cm-1": 296, "symmetry": "Bu", "allowed_in": "infrared", "gruneisen_parameter": 1.23, "slope_cm-1_per_GPa": 2.5, "kinetic_energy_and_motion": "O 61%, Sc 25%"}, {"frequency_cm-1": 298, "symmetry": "Au", "allowed_in": "infrared", "gruneisen_parameter": 1.66, "slope_cm-1_per_GPa": 3.4, "kinetic_energy_and_motion": "Sc 52%, O 45%"}, {"frequency_cm-1": 316, "symmetry": "Bg", "allowed_in": "Raman", "gruneisen_parameter": 1.89, "slope_cm-1_per_GPa": 4.1, "kinetic_energy_and_motion": "O 84%, Ca 16%"}, {"frequency_cm-1": 328, "symmetry": "Au", "allowed_in": "infrared", "gruneisen_parameter": 2.03, "slope_cm-1_per_GPa": 4.6, "kinetic_energy_and_motion": "O 35%, Ca 33%, Sc 27%"}, {"frequency_cm-1": 340, "symmetry": "Au", "allowed_in": "infrared", "gruneisen_parameter": 2.11, "slope_cm-1_per_GPa": 4.9, "kinetic_energy_and_motion": "O 54%, Sc 34%; stretches Sc–O"}, {"frequency_cm-1": 350, "symmetry": "Bu", "allowed_in": "infrared", "gruneisen_parameter": 1.99, "slope_cm-1_per_GPa": 4.8, "kinetic_energy_and_motion": "O 65%, Sc 25%"}, {"frequency_cm-1": 352, "symmetry": "Bg", "allowed_in": "Raman", "gruneisen_parameter": 1.31, "slope_cm-1_per_GPa": 3.2, "kinetic_energy_and_motion": "O 91%"}, {"frequency_cm-1": 355, "symmetry": "Ag", "allowed_in": "Raman", "gruneisen_parameter": 2.04, "slope_cm-1_per_GPa": 5.0, "kinetic_energy_and_motion": "O 93%"}, {"frequency_cm-1": 358, "symmetry": "Bu", "allowed_in": "infrared", "gruneisen_parameter": 2.01, "slope_cm-1_per_GPa": 5.0, "kinetic_energy_and_motion": "O 47%, Sc 30%, Ca 16%"}, {"frequency_cm-1": 375, "symmetry": "Bu", "allowed_in": "infrared", "gruneisen_parameter": 1.71, "slope_cm-1_per_GPa": 4.4, "kinetic_energy_and_motion": "O 74%, Sc 19%"}, {"frequency_cm-1": 403, "symmetry": "Au", "allowed_in": "infrared", "gruneisen_parameter": 1.2, "slope_cm-1_per_GPa": 3.3, "kinetic_energy_and_motion": "O 66%, Sc 20%"}, {"frequency_cm-1": 404, "symmetry": "Ag", "allowed_in": "Raman", "gruneisen_parameter": 1.32, "slope_cm-1_per_GPa": 3.6, "kinetic_energy_and_motion": "O 100%"}, {"frequency_cm-1": 409, "symmetry": "Ag", "allowed_in": "Raman", "gruneisen_parameter": 1.41, "slope_cm-1_per_GPa": 4.0, "kinetic_energy_and_motion": "O 100%"}, {"frequency_cm-1": 410, "symmetry": "Bg", "allowed_in": "Raman", "gruneisen_parameter": 1.41, "slope_cm-1_per_GPa": 4.0, "kinetic_energy_and_motion": "O 97%"}, {"frequency_cm-1": 411, "symmetry": "Bu", "allowed_in": "infrared", "gruneisen_parameter": 1.08, "slope_cm-1_per_GPa": 3.0, "kinetic_energy_and_motion": "O 75%"}, {"frequency_cm-1": 439, "symmetry": "Bg", "allowed_in": "Raman", "gruneisen_parameter": 1.36, "slope_cm-1_per_GPa": 4.1, "kinetic_energy_and_motion": "O 99%"}, {"frequency_cm-1": 468, "symmetry": "Au", "allowed_in": "infrared", "gruneisen_parameter": 1.4, "slope_cm-1_per_GPa": 4.5, "kinetic_energy_and_motion": "O 77%, Sc 18%; stretches Sc–O"}, {"frequency_cm-1": 502, "symmetry": "Ag", "allowed_in": "Raman", "gruneisen_parameter": 1.78, "slope_cm-1_per_GPa": 6.1, "kinetic_energy_and_motion": "O 100%; stretches Bi–O"}, {"frequency_cm-1": 511, "symmetry": "Ag", "allowed_in": "Raman", "gruneisen_parameter": 1.67, "slope_cm-1_per_GPa": 5.9, "kinetic_energy_and_motion": "O 100%; stretches Bi–O"}, {"frequency_cm-1": 512, "symmetry": "Bg", "allowed_in": "Raman", "gruneisen_parameter": 1.59, "slope_cm-1_per_GPa": 5.6, "kinetic_energy_and_motion": "O 100%; stretches Bi–O"}, {"frequency_cm-1": 521, "symmetry": "Au", "allowed_in": "infrared", "gruneisen_parameter": 1.86, "slope_cm-1_per_GPa": 6.7, "kinetic_energy_and_motion": "O 94%; stretches Bi–O"}, {"frequency_cm-1": 527, "symmetry": "Bu", "allowed_in": "infrared", "gruneisen_parameter": 1.73, "slope_cm-1_per_GPa": 6.3, "kinetic_energy_and_motion": "O 96%; stretches Bi–O and Sc–O"}, {"frequency_cm-1": 538, "symmetry": "Bu", "allowed_in": "infrared", "gruneisen_parameter": 1.83, "slope_cm-1_per_GPa": 6.8, "kinetic_energy_and_motion": "O 96%; stretches Bi–O and Sc–O"}, {"frequency_cm-1": 539, "symmetry": "Au", "allowed_in": "infrared", "gruneisen_parameter": 1.63, "slope_cm-1_per_GPa": 6.0, "kinetic_energy_and_motion": "O 96%; stretches Bi–O and Sc–O"}, {"frequency_cm-1": 550, "symmetry": "Au", "allowed_in": "infrared", "gruneisen_parameter": 1.63, "slope_cm-1_per_GPa": 6.2, "kinetic_energy_and_motion": "O 96%; stretches Bi–O"}, {"frequency_cm-1": 562, "symmetry": "Bu", "allowed_in": "infrared", "gruneisen_parameter": 1.55, "slope_cm-1_per_GPa": 6.0, "kinetic_energy_and_motion": "O 97%; stretches Bi–O and Sc–O"}, {"frequency_cm-1": 641, "symmetry": "Bg", "allowed_in": "Raman", "gruneisen_parameter": 1.42, "slope_cm-1_per_GPa": 6.2, "kinetic_energy_and_motion": "O 97%; stretches Bi–O and Sc–O"}, {"frequency_cm-1": 674, "symmetry": "Ag", "allowed_in": "Raman", "gruneisen_parameter": 1.3, "slope_cm-1_per_GPa": 6.0, "kinetic_energy_and_motion": "O 100%; stretches Bi–O and Sc–O"}, {"frequency_cm-1": 678, "symmetry": "Bg", "allowed_in": "Raman", "gruneisen_parameter": 1.18, "slope_cm-1_per_GPa": 5.5, "kinetic_energy_and_motion": "O 99%; stretches Bi–O and Sc–O"}], "bulk_modulus_GPa": 145, "percent_change_of_axes_for_1_percent_of_volume": {"a": 0.35, "b": 0.28, "c": 0.37}}, "ground_state": {"method": "r²SCAN", "program": "dft", "energy_above_hull_meV_per_atom": 0, "magnetic_order": "none"}, "notes_on_the_results": {"notes": ["A separate calculation of its harmonic spectrum, by frozen waves, found no imaginary mode at its own wavevectors."]}, "run_times": {"this_property": ["r²SCAN relaxation in a fixed cell, 7 runs (20 atoms, 150 k-points): from 12 s (1 step) to 32 s (4 steps) on 16 vCPUs (AMD EPYC), summing to 2.6 min.", "r²SCAN DFPT Γ-point phonons with their ground state, 3 runs (20 atoms, 60 k-points): 65 to 83 s each on 16 vCPUs (Intel Xeon), summing to 3.7 min.", "Together these used 1.7 vCPU-hours."]}}